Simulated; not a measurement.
{"material": "amorphous Hf₈₃Si₁₁Y₆ oxide", "family": "amorphous high-κ oxides", "design": {"base": "Hf", "second": "Y", "second_percent": 6, "third": "Si", "third_percent": 11, "fourth": null, "fourth_percent": 0, "nitrogen": 0}, "nominal_atomic_percent": {"Hf": 27.95, "O": 66.33, "Si": 3.7, "Y": 2.02}, "method": "One cell of this glass, which learned potentials quenched from the melt and DFT then relaxed. One cell's values scatter about the glass's. Springs kept the hot anions from pairing. So fast a quench leaves more disorder than a real glass has, and the composition may really crystallise or unmix. VASP then calculated the cells in r²SCAN+rVV10 at one k-point, without spin. A cell counts as relaxed if no force is over 0.15 eV/Å. A learned potential proposes how the ions follow a strain or a field, and directions in which it slides are pinned. That can leave one cell's modulus a fifth too high. The moduli are Voigt's averages, an upper bound. Neighbours are counted within 1.32 times the cation's usual distance to its three nearest anions, and their means are over the cations. The mean bond length averages each kind of bond's median. The formation energy is from the elements' crystals and molecules, whose runs had their own cutoff and k-meshes, with no correction. The electrons' responses are plain r²SCAN's. The spectrum is of independent electrons on a finer mesh, with the empty bands raised by HSE06's shift. Tauc's line is fitted where α is 30,000 to 200,000 per cm, and no gap is given where it ends well below the cells' lowest transitions. The index is at 633 nm, from ε∞ in a finite field, with that spectrum's dispersion.", "check_against_measurements": {"summary": "Against measurements on dense films and bulk glasses of oxides and oxynitrides, this method's mean error, and its root-mean-square error in a change, were: density 1% low and 5% (45 cases); Young's modulus 18% low and 21% (29 cases); index 1% high and 3% (34 cases); dielectric constant κ 3% low and 37% (76 cases); Tauc gap 13% low and 23% (31 cases, and 1 with no value). Over amorphous materials of all sorts, they were 1% high and 2% for 50 bond lengths, and 1% high and 13% for 53 coordination numbers. No formation energy or thermal conductivity was compared.", "properties": {"density": {"bar": "met", "least_change_taken_as_resolved": "12%"}, "Young's modulus": {"bar": "missed, with an error in a change of 21% (23% among films), against a bar of 11% and 64% for predicting no change", "least_change_taken_as_resolved": "26%"}, "refractive index": {"bar": "missed, with an error in a change of 4.1% among films, against a bar of 3.5% and 19% for predicting no change", "least_change_taken_as_resolved": "7%"}, "dielectric constant κ": {"bar": "missed, with an error in a change of 37% (45% among films), against a bar of 15% and 90% for predicting no change", "least_change_taken_as_resolved": "57%"}, "Tauc gap": {"bar": "missed, with an error in a change of 23%, against a bar of 9% and 39% for predicting no change", "least_change_taken_as_resolved": "26%"}, "mean bond length": {"bar": "missed, with an error in a change of 2.7% among films, against a bar of 2% and 22% for predicting no change", "least_change_taken_as_resolved": "4%"}, "mean coordination number": {"bar": "missed, with an error in a change of 13% (15% among films), against a bar of 10% and 69% for predicting no change", "least_change_taken_as_resolved": "17%"}}}, "atoms_in_the_cell": {"Hf": 28, "O": 67, "Si": 4, "Y": 2}, "density_g_per_cm3": 8.221, "youngs_modulus_gpa": 138.721, "mean_coordination": 6.0, "mean_bond_length_angstrom": 2.078, "formation_energy_ev_per_atom": -3.621, "bulk_modulus_gpa": 98.881, "shear_modulus_gpa": 54.779, "failures": [], "structure_from_the_learned_potential": {"cubic_cell_side_angstrom": 10.879, "positions_angstrom": {"Hf": [[2.51, 5.712, 2.068], [0.005, 6.244, 7.529], [6.621, 1.94, 8.706], [3.54, 10.503, 7.586], [8.375, 7.544, 8.496], [3.781, 7.278, 10.261], [0.742, 9.504, 10.008], [3.606, 9.531, 1.657], [8.644, 8.951, 1.179], [7.431, 3.561, 2.949], [6.037, 9.72, 9.527], [0.042, 6.303, 10.613], [2.739, 10.046, 4.653], [8.738, 0.977, 4.062], [9.374, 6.171, 2.691], [0.761, 0.103, 2.214], [6.299, 0.952, 1.517], [1.841, 3.61, 9.729], [6.472, 8.995, 3.776], [4.797, 7.616, 7.049], [0.599, 0.756, 7.289], [4.923, 4.513, 7.56], [8.514, 4.406, 6.132], [4.691, 3.951, 0.233], [6.032, 5.89, 4.761], [1.375, 2.892, 3.932], [9.653, 3.642, 9.014], [9.954, 2.643, 1.119]], "O": [[2.162, 3.76, 2.386], [2.962, 5.231, 10.797], [7.043, 9.933, 1.962], [8.919, 9.042, 7.135], [9.568, 0.559, 6.252], [8.703, 2.587, 10.37], [10.641, 1.907, 3.197], [0.533, 6.107, 1.684], [8.362, 8.005, 3.099], [6.159, 7.842, 5.468], [4.127, 8.804, 8.716], [0.037, 4.128, 10.796], [3.165, 3.157, 5.261], [2.837, 3.937, 7.77], [10.13, 10.772, 8.646], [6.632, 1.389, 3.628], [1.091, 10.26, 5.844], [9.202, 5.678, 9.29], [9.359, 4.189, 2.328], [3.474, 8.844, 6.254], [7.809, 10.134, 4.752], [10.265, 4.39, 7.078], [4.56, 5.06, 2.076], [6.631, 0.671, 10.437], [5.074, 0.393, 8.546], [1.665, 7.699, 10.266], [5.765, 7.132, 2.995], [5.863, 3.984, 4.181], [3.377, 2.67, 10.489], [9.271, 7.056, 0.825], [4.397, 6.216, 8.563], [2.614, 1.469, 7.504], [2.035, 10.169, 0.53], [10.63, 7.104, 4.053], [10.008, 10.332, 3.327], [6.074, 2.987, 1.386], [3.387, 7.465, 1.386], [4.535, 9.526, 3.557], [1.914, 9.377, 2.946], [2.155, 0.939, 3.615], [1.044, 5.417, 8.982], [7.878, 8.855, 10.171], [9.023, 6.597, 6.771], [0.558, 1.457, 0.742], [10.416, 7.836, 9.036], [1.733, 10.308, 8.492], [8.134, 3.05, 7.768], [4.935, 8.975, 0.135], [5.531, 6.275, 0.134], [2.435, 6.521, 3.872], [1.181, 6.901, 6.142], [0.6, 4.727, 4.547], [7.494, 0.198, 8.015], [4.419, 5.854, 6.001], [0.923, 2.45, 6.049], [0.455, 2.481, 8.731], [8.088, 5.459, 4.364], [5.525, 2.614, 7.046], [8.374, 1.721, 2.089], [10.339, 9.807, 0.72], [7.229, 5.397, 1.933], [4.453, 0.472, 1.603], [4.05, 0.322, 5.716], [6.483, 8.154, 8.162], [5.721, 3.756, 9.37], [6.706, 5.174, 6.691], [8.456, 2.882, 4.777]], "Si": [[5.782, 6.104, 1.727], [2.404, 2.83, 6.648], [8.929, 10.605, 7.539], [1.061, 6.269, 4.643]], "Y": [[5.072, 2.043, 4.973], [9.745, 8.918, 4.98]]}}, "structure_relaxed_by_dft": {"cubic_cell_side_angstrom": 10.87, "positions_angstrom": {"Hf": [[2.522, 5.703, 2.066], [0.018, 6.251, 7.539], [6.617, 1.947, 8.703], [3.538, 10.495, 7.581], [8.37, 7.534, 8.51], [3.772, 7.276, 10.24], [0.737, 9.493, 9.991], [3.611, 9.526, 1.647], [8.651, 8.951, 1.2], [7.428, 3.568, 2.942], [6.043, 9.718, 9.513], [0.046, 6.294, 10.62], [2.734, 10.025, 4.644], [8.721, 0.977, 4.054], [9.378, 6.169, 2.707], [0.763, 0.104, 2.192], [6.289, 0.955, 1.518], [1.829, 3.577, 9.755], [6.476, 8.991, 3.774], [4.797, 7.607, 7.045], [0.594, 0.746, 7.28], [4.912, 4.5, 7.548], [8.519, 4.413, 6.126], [4.699, 3.953, 0.231], [6.031, 5.891, 4.757], [1.365, 2.88, 3.926], [9.647, 3.647, 9.001], [9.938, 2.644, 1.113]], "O": [[2.17, 3.744, 2.385], [2.952, 5.209, 10.791], [7.032, 9.925, 1.958], [8.92, 9.03, 7.146], [9.551, 0.557, 6.249], [8.687, 2.58, 10.356], [10.625, 1.902, 3.172], [0.545, 6.091, 1.691], [8.352, 7.999, 3.11], [6.145, 7.841, 5.461], [4.13, 8.796, 8.71], [0.021, 4.123, 10.794], [3.152, 3.171, 5.262], [2.835, 3.92, 7.787], [10.122, 10.766, 8.649], [6.627, 1.373, 3.627], [1.052, 10.222, 5.82], [9.188, 5.682, 9.294], [9.355, 4.193, 2.317], [3.469, 8.842, 6.252], [7.807, 10.129, 4.758], [10.264, 4.395, 7.087], [4.565, 5.061, 2.075], [6.607, 0.682, 10.43], [5.08, 0.389, 8.525], [1.671, 7.682, 10.258], [5.769, 7.139, 2.984], [5.856, 3.983, 4.175], [3.402, 2.655, 10.471], [9.282, 7.065, 0.841], [4.389, 6.207, 8.556], [2.599, 1.458, 7.484], [2.039, 10.158, 0.515], [10.64, 7.119, 4.056], [9.976, 10.321, 3.289], [6.068, 2.99, 1.39], [3.392, 7.453, 1.383], [4.523, 9.504, 3.556], [1.904, 9.372, 2.928], [2.138, 0.937, 3.624], [1.031, 5.389, 8.991], [7.882, 8.855, 10.171], [9.024, 6.588, 6.772], [0.582, 1.484, 0.723], [10.42, 7.827, 9.032], [1.726, 10.288, 8.473], [8.128, 3.055, 7.755], [4.934, 8.971, 0.134], [5.523, 6.267, 0.122], [2.445, 6.51, 3.869], [1.211, 6.869, 6.146], [0.572, 4.726, 4.526], [7.486, 0.196, 8.028], [4.423, 5.846, 5.998], [0.905, 2.444, 6.038], [0.449, 2.47, 8.716], [8.086, 5.455, 4.353], [5.518, 2.607, 7.029], [8.351, 1.731, 2.082], [10.332, 9.82, 0.705], [7.231, 5.401, 1.926], [4.438, 0.489, 1.644], [4.024, 0.331, 5.708], [6.483, 8.149, 8.148], [5.721, 3.76, 9.354], [6.699, 5.165, 6.678], [8.449, 2.885, 4.767]], "Si": [[5.783, 6.111, 1.718], [2.383, 2.834, 6.647], [8.918, 10.596, 7.542], [1.067, 6.262, 4.642]], "Y": [[5.056, 2.039, 4.954], [9.76, 8.93, 4.995]]}}, "run_times": ["melt and quench on the learned potential PET-MAD-S 1.6 (with VASP's single points, to correct its pressure), 6 runs (98 to 101 atoms): 5,364 to 11,746 s each on 4 vCPUs (AMD EPYC).", "r²SCAN+rVV10 relaxation in VASP, 6 runs (98 to 101 atoms): 252 to 369 s each on 16 vCPUs (AMD EPYC, Intel Xeon).", "r²SCAN response to a field in VASP, 4 runs (98 to 101 atoms): 841 to 1,843 s each on 16 vCPUs (AMD EPYC, Intel Xeon).", "r²SCAN+rVV10 force constants in VASP, 4 runs (98 to 101 atoms): 443 to 959 s each on 16 vCPUs (AMD EPYC, Intel Xeon).", "r²SCAN+rVV10 elastic constants in VASP, 6 runs (98 to 101 atoms): 785 to 1,467 s each on 16 vCPUs (AMD EPYC, Intel Xeon).", "HSE06 levels in VASP, 4 runs (98 to 101 atoms): 184 to 274 s each on 16 vCPUs (AMD EPYC).", "r²SCAN optical spectrum in VASP, 4 runs (98 to 101 atoms): 352 to 812 s each on 16 vCPUs (AMD EPYC, Intel Xeon)."]}